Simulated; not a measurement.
{"formula": "HfN", "space_group": "Fm-3m", "property": "dilute substitutional solute", "of": {"solute": "Co"}, "method": {"name": "r²SCAN supercell, relaxed in a fixed cell and corrected for its strain", "program": "dft", "known_error": "In pure non-magnetic metals, plain r²SCAN missed 22 measured heats of solution by 0.13 eV on average and up to 0.5, 32 changes of volume by 0.6 Å³ and up to 3.8, with transition metals' the worst, and 18 bindings with a vacancy by 0.07 eV and up to 0.2, and all three heats at saturation were 0.3 to 0.7 eV too high; no compound was checked."}, "notes": ["One atom of Co took the place of one of Hf or N in a supercell of 54 atoms that repeats every 9.6 Å, and the atoms were relaxed in the fixed cell. Each of two unlike sites was calculated.", "No site between the atoms was calculated. Each relaxation kept its starting symmetry, so a lower form with less would have been missed. Zero-point motion and the entropy of vibrations are left out.", "The values leave out spin–orbit coupling.", "The remaining notes are on the crystal's structure and ground state.", "A real form can lie above another if it is made at high pressure or temperature. DFT can also misrank two forms, as r²SCAN puts rutile above anatase, and hcp Co above bcc."], "caution": "The crystal's structure or ground state is in some doubt; see the notes after the results.", "values": {"replaces": "Hf", "heat_of_solution_from_its_element_eV": 1.69, "chemical_potential_of_the_replaced_atom_for_that_heat_from_its_element_eV": -1.16, "heat_of_solution_at_saturation_eV": 1.95, "change_of_volume_Å3_per_solute_atom": -2.4, "solute_moment_μB": 2.0}, "structure": {"cell": {"a": 4.525}, "sites": [["Hf", "4a", 0, 0, 0], ["N", "4b", 0.5, 0.5, 0.5]], "relaxed_in": "r²SCAN", "starting_structure": "a measured one from the Crystallography Open Database"}, "ground_state": {"method": "r²SCAN", "program": "dft", "energy_above_hull_meV_per_atom": 39, "magnetic_order": "none"}, "notes_on_the_results": {"notes": ["Its heat of solution on Hf is 1.69 eV, counted from ferromagnetic fcc Co (space group Fm-3m, lower in r²SCAN than its usual form). That is for the growth of the host that favours the solute most, with a chemical potential, counted from the element at 0 K, of −1.16 eV for Hf, in equilibrium with solid Hf₁₁N₁₂ from OQMD. It would be 1.90 eV on N, in the growth that favours each. So those differences aren't site preferences. In a growth in which the host is poorest in Hf, the Co prefers the site of Hf to that of N by 0.84 eV. In a growth in which the host is poorest in N, the Co prefers the site of N to that of Hf by 0.42 eV. At saturation the heat on Hf is 1.95 eV, with chemical potentials, counted from the elements at 0 K, of −0.26 eV for Co and −1.16 eV for Hf, in equilibrium with solid Hf₁₁N₁₂ from OQMD and solid CoHf₂N₂ from our own calculations. That heat depends on how stable solid Hf₁₁N₁₂ and solid CoHf₂N₂ really are, for which only a predicted structure was used. The higher that is, the less dissolves. r²SCAN puts the magnetic metal Co too low in energy beside many of its compounds, so a heat that is counted from it may be some tenths of an eV too high, above all where the solute loses its moment.", "Relaxing moves the nearest atoms: 6 N by 0.04 Å outwards on average. By the cell's stress and the host's bulk modulus, each atom of Co would shrink the crystal by 2.4 Å³, or 20% of a mean atom's volume. The Co has a moment of 1.98 μB. A real solute's may fluctuate or be screened, which this calculation can't show, and its size and heat depend on it. The cell has a net moment of 2.30 μB, along the solute's.", "The remaining notes are on the crystal's structure and ground state.", "The crystal lies 39 meV per atom above another structure of this formula, one from OQMD in space group P6_3/mmc."]}, "run_times": {"this_property": ["Choice of a supercell: 3 s on 16 vCPUs (AMD EPYC).", "r²SCAN single point, 3 runs (2 atoms, 18×18×18 k-mesh): 5 to 7 s each on 4 vCPUs (AMD EPYC), summing to 17 s.", "r²SCAN single point, 4 runs (54 atoms): from 21 s (3×3×3 k-mesh, spin-polarised) to 73 s (6×6×6 k-mesh, spin-polarised) on 16 vCPUs (AMD EPYC), summing to 2.9 min.", "r²SCAN relaxation in a fixed cell, 7 runs (54 atoms, 3×3×3 k-mesh): from 16 s (4 steps) to 41 s (spin-polarised, 5 steps) on 16 vCPUs (AMD EPYC), summing to 3.0 min.", "Together these used 96 vCPU-minutes.", "Its runs, timed or not, include those on the perfect crystal, but not any shared ones behind its elements' energies and its competing phases."]}}